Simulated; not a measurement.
{"title": "H₂O breaking the Si–O back bond of (*O)₂Si(OH)₂, with a neighbouring group of the surface as the proton's relay, on amorphous SiO₂ with 4.1 OH per nm² (after 1 H₂O), at site 3", "sort": "cleavage of a back bond", "process": "chemical etching, by neutral molecules or atoms in a vacuum, with no ions, light or solvent", "equation": "(*O)₂Si(OH)₂ + H₂O(g) → (*O)Si(OH)₃ + *OH", "notation": "A star marks an atom that is bound to the rest of the solid, a dot a dangling bond, and (g) one molecule or atom in the gas.", "surface": "amorphous SiO₂ with 4.1 OH per nm². The surface had already been through (*O)₃Si(OH) + H₂O(g) → (*O)₂Si(OH)₂ + *OH. Each earlier step gave the lowest such product that a search found, whatever its barrier. The values are those of this slab's site 3 alone, and a glass's other sites can differ widely, even with the same formula.", "molecules": ["H₂O, water"], "series": [{"series": "A molecule breaks one of a surface atom's bonds (the etchant: H₂O; the surface: amorphous SiO₂ with 4.1 OH per nm²; the site: 3; the bond: to *O (a back bond); the atom's end groups: (OH)₂; the atom's bonds to the solid: 2; the earlier steps: 1 × H₂O)", "what_changes": "the proton's relay", "here": "a group of the surface"}, {"series": "A molecule breaks one of a surface atom's bonds (the etchant: H₂O; the proton's relay: a group of the surface; the atom's end groups: (OH)₂; the atom's bonds to the solid: 2; the earlier steps: 1 × H₂O; the kind of bond: one to the solid)", "what_changes": "the surface and its site, and where an atom has unlike bonds the one that breaks", "here": "amorphous SiO₂ with 4.1 OH per nm²; site 3; (*O)₂Si(OH)₂; bond to *O (a back bond)"}, {"series": "A molecule breaks one of a surface atom's bonds (the etchant: H₂O; the proton's relay: a group of the surface; the surface: amorphous SiO₂ with 4.1 OH per nm²; the site: 3; the atom's end groups at first: (OH); the kind of bond: one to the solid; the earlier steps' gas: H₂O)", "what_changes": "the number of earlier steps on that atom", "here": "1, (*O)₂Si(OH)₂, bond to *O (a back bond)"}], "method": {"slab": "The slab was cut from a glass that the learned potential PET-MAD-S 1.6 quenched from the melt, and that r²SCAN+rVV10 relaxed to zero stress. Its lower part is held, and the cut bonds there are capped with H or OH. That potential chose which silanols to condense, and annealed the top, and r²SCAN+rVV10 then chose among several forms. For this record DFT relaxed all but the 34 held atoms of the slab's 104 (Si₂₉H₁₄O₆₁), in a periodic cell of 12.05 by 12.04 Å at 91° (1.45 nm²) that is 25 Å high. The cell's sides and the held atoms' places were set beforehand, with our DFT code, another plane-wave PAW code.", "dft": "Plane-wave PAW DFT in VASP 6.6.1, with a cutoff of 500 eV, the Γ point alone, Gaussian smearing of 0.01 eV and a dipole correction. Each gas is one molecule in a box, at the same cutoff. The PAW datasets are VASP's H_GW, O_GW_new and Si, whose projectors are applied in real space on slabs. Structures were converged on r²SCAN+rVV10's own forces, to 0.03 eV/Å unless a doubt says otherwise, by our optimiser, in which a learned potential only chooses the next point. A few later relaxations took BFGS steps instead. Each energy is then a single point from a fresh start, with its total moment held at a whole number. Where a closed shell on a slab had orbitals that polarise easily, or a narrow gap, a start with opposed moments was tried too, and a triplet if that won, if the gap was narrow or, in r²SCAN+rVV10, if one atom had filled and empty levels close together. A molecule with a small gap was tried at other total moments. Other methods began from r²SCAN+rVV10's moments, and on a slab kept an open shell's total. The lowest state is given, and that search can miss a lower one. The values in HSE06-D3(BJ), rev-vdW-DF2 and RPBE are such single points on r²SCAN+rVV10's structures, and not those methods' own minima or saddles. RPBE has no dispersion term, so can put a state that dispersion binds, as it does a large adsorbed molecule, far too high. Short launches in RPBE start each run, seed its spins, and print the charges of r²SCAN+rVV10's orbitals, which they then hold still. Their energies and forces, of which VASP can warn, aren't used. HSE06's exact exchange is on VASP's coarser grid (PRECFOCK = Fast), which by an estimate puts about 1% of such cases off by 0.02 to 0.05 eV, or over 10% of a small value.", "search": "Paths were searched with the potential PET-MAD (PET-MAD-S 1.6, learned from r²SCAN without spin), with D3(BJ) added. From 3 choices of reacting atoms it relaxed 163 poses with the bonds half made, tried to climb from 13 of them to saddles, and drove the bonds from 16 other starts, and found 8 paths, repeats included. 5 of the lowest paths were then tried in DFT. The record gives one that runs downhill from the gas if there is one, and otherwise the lowest, preferring those without side reactions. Each saddle has a negative curvature in DFT, and was followed down on both sides. A lower path, or another reaction altogether, may exist. Any barrier between the gas and the path's start wasn't searched for in DFT. Beside those counts, a second search from 31 new starts, with another learned potential, offered DFT two further paths. The path that is given came from it. The lowest product was also sought by a second search, from new starts. Paths were only sought at the bonds that have a relay nearby, but products at any of the site's like bonds.", "clusters": "A value “on a cluster” is the slab's in HSE06-D3(BJ), plus the named method's less HSE06-D3(BJ)'s on H8O8Si2, which is cut from each structure around the reacting atoms, with H on its 2 cut bonds. A gas is its own cluster. Those runs are PySCF's, all-electron and scalar-relativistic (X2C), with density fitting and no counterpoise correction. The functionals are in x2c-TZVPPall with added diffuse functions, and the VV10 and rVV10 terms are evaluated on densities that were converged without them. CCSD(T) is on restricted Hartree–Fock orbitals in x2c-TZVPPall, with a frozen core, and without the empty natural orbitals that MP2 and HSE06 hardly fill. MP2 adds those orbitals and the step to x2c-QZVPPall with diffuse functions, without extrapolating. Whatever the cluster leaves out, such as most of a molecule's binding by dispersion, stays the hybrid's. As a test of the cut, the change from r²SCAN+rVV10 to HSE06-D3(BJ) in the barrier differs by 0.03 eV between cluster and slab, or 1% of that value. In six steps of deposition, ωB97M-V's values on a cluster lay a mean 0.07 eV (6%) from its values on the whole slab in our DFT code, mostly binding more, and 0.19 eV (25%) for one adsorption.", "zero_point_terms": "They are harmonic, from the vibrations of 13 atoms at and around the reacting bonds, with all the others held. DFT's are from central differences of 0.03 Å, which soften the turning of an X–H, so that a free H₂'s or HF's reads up to about 200i cm⁻¹. "}, "known_errors": ["Where 17 saddles from the same search were set against experiments, mostly for small molecules on silicon and metals, r²SCAN+rVV10's energy from the gas was off by 0.38 eV on average (70% of their mean size), and too low in 16. Against seven measured activation energies of eliminations from silanes, halodisilanes and germanes in the gas, r²SCAN+rVV10 with zero-point terms was off by 0.18 eV on average (8%), and missed our mark on the changes between like reactions (0.28 eV off, or about 100% of their mean size). On those molecules ωB97M-V (7%) and CCSD(T) (5%) met our marks. The highest step of one atom's removal didn't predict the measured activation energies of eight whole etches of Si and SiO₂, and missed our mark. Three of those, all by halogens or their atoms, had a stage for which no path to a stable product was found, and the other five were off by 0.8 eV on average (about 80%). These checks, and any counts of repeated searches, are from calculations in our DFT code, another code. The quickest 26 of 28 steps that were searched afresh in both codes had the same sort of outcome, though in one a search found only a part of the path. Their r²SCAN+rVV10 barriers and other energies differed by a mean 0.018 eV (under 2%), and by at most 0.05 eV but for two reaction energies (0.13 and 0.28 eV), whose searches probably found different products. The other 2 weren't compared.", "In a random 44 steps with a whole barrier, a harder search from another seed moved that by a mean 0.04 eV (3%), and lowered no highest saddle by over 0.05 eV, but in two it found only a barrier 0.3 or 0.5 eV (5 or 48%) higher. Of eight with a partial or stray path, it lowered one by 1.05 eV (75% of those barriers' mean). Of 11 with no barrier, it gave a saddle in one. ", "Energies are electronic ones, extrapolated to no smearing, with no zero-point, thermal or entropy terms and no spin–orbit coupling. They hold for this slab and coverage, and the slab's size wasn't varied for this case.", "A surface that earlier steps prepared may not be in its lowest form. "], "doubts": ["This is one patch of 1.5 nm² of one glass, whose sites differ from each other and from other patches'. It has strained small rings, and hollows about 5 Å deep."], "reacting_bonds": {"mechanism_searched": "The reacting Si atom gains OH, and the O atom from which it parts gains H. The proton goes by way of a neighbouring group of the surface, which takes it and gives up one of its own.", "site_and_mechanism": "by a relay", "bonds_to_form": ["Si79–O105", "O94–H106", "O70–H95"], "bonds_to_break": ["O105–H106", "O94–H95", "Si79–O70"]}, "outcome": "Two saddles were found on the path.", "values": [{"quantity": "barrier", "definition": "The energy of saddle 1 less that of the adsorbed complex. It's the path's largest rise from a minimum to a later saddle. The path itself starts 0.18 eV above the latter, and no barrier between those two was calculated.", "eV": {"r²SCAN+rVV10": 2.28, "CCSD(T) on a cluster": 2.47, "HSE06-D3(BJ)": 2.36, "rev-vdW-DF2": 2.15, "RPBE": 2.18, "ωB97M-V on a cluster": 2.36}, "agreement": "The slab's 3 methods with dispersion span 0.21 eV, or 9% of r²SCAN+rVV10's value.", "zero_point_term_to_add_eV": {"r²SCAN+rVV10": -0.1}}, {"quantity": "saddle's energy from the gas", "definition": "The energy of saddle 1 less that of the reactants apart. It's negative where the saddle lies below the gas's level.", "eV": {"r²SCAN+rVV10": 1.49, "CCSD(T) on a cluster": 1.76, "HSE06-D3(BJ)": 1.63, "rev-vdW-DF2": 1.4, "RPBE": 1.82, "ωB97M-V on a cluster": 1.63}, "agreement": "The slab's 3 methods with dispersion agree on the sign, and span 0.23 eV, or 15% of r²SCAN+rVV10's value. RPBE, without dispersion, has the same sign as r²SCAN+rVV10.", "zero_point_term_to_add_eV": {"r²SCAN+rVV10": 0.01}}, {"quantity": "reverse barrier", "definition": "The energy of saddle 1 less that of the path's end. It's the largest such rise on the way back from the path's end.", "eV": {"r²SCAN+rVV10": 1.74, "CCSD(T) on a cluster": 1.93, "HSE06-D3(BJ)": 1.85, "rev-vdW-DF2": 1.61, "RPBE": 2.02, "ωB97M-V on a cluster": 1.83}, "agreement": "The slab's 3 methods with dispersion span 0.24 eV, or 14% of r²SCAN+rVV10's value.", "zero_point_term_to_add_eV": {"r²SCAN+rVV10": -0.08}}, {"quantity": "adsorption energy", "definition": "The energy of the adsorbed complex less that of the reactants apart. It's negative where the gas binds, before it reacts. Only places near the reacting sites were searched.", "eV": {"r²SCAN+rVV10": -0.8, "CCSD(T) on a cluster": -0.71, "HSE06-D3(BJ)": -0.73, "rev-vdW-DF2": -0.74, "RPBE": -0.36, "ωB97M-V on a cluster": -0.73}, "agreement": "The slab's 3 methods with dispersion agree on the sign, and span 0.07 eV, or 9% of r²SCAN+rVV10's value. RPBE, without dispersion, has the same sign as r²SCAN+rVV10.", "zero_point_term_to_add_eV": {"r²SCAN+rVV10": 0.11}}, {"quantity": "reaction energy", "definition": "The energy of the path's end less that of the reactants apart. It's negative where the step releases energy. The product is the minimum in which this path ends, and may not be the lowest.", "eV": {"r²SCAN+rVV10": -0.26, "CCSD(T) on a cluster": -0.17, "HSE06-D3(BJ)": -0.22, "rev-vdW-DF2": -0.21, "RPBE": -0.2, "ωB97M-V on a cluster": -0.2}, "agreement": "The slab's 3 methods with dispersion agree on the sign, and span 0.05 eV, or 19% of r²SCAN+rVV10's value. RPBE, without dispersion, has the same sign as r²SCAN+rVV10.", "zero_point_term_to_add_eV": {"r²SCAN+rVV10": 0.09}}, {"quantity": "reaction energy to the lowest product found", "definition": "The same equation's energy, to the lowest product found, which another step's search on this surface had reached, and DFT relaxed again here. No path to that product was calculated. This case's series take this value. In it Si79 is bonded to O100, O105, O70 and O102; O80 is bonded to H106 and Si75; O105 is bonded to H107 and Si79; H106 is bonded to O80.", "eV": {"r²SCAN+rVV10": -0.63, "HSE06-D3(BJ)": -0.56, "rev-vdW-DF2": -0.52, "RPBE": -0.26}, "agreement": "The slab's 3 methods with dispersion agree on the sign, and span 0.11 eV, or 17% of r²SCAN+rVV10's value. RPBE, without dispersion, has the same sign as r²SCAN+rVV10."}], "rate_constants": {"about": "log₁₀ of rates in s⁻¹ over one saddle at one site, by harmonic transition-state theory. Each takes its method's energies, and r²SCAN+rVV10's quantum vibrations of the atoms that the zero-point terms cover, with those under 50 cm⁻¹ raised to that. The spread is that of the methods with dispersion. It isn't the whole error, since tunnelling, other paths, anharmonic motion and the other atoms' entropy are left out. None is given where a barrier is too low for the theory, or from a molecule that the method binds by under 3kT. They haven't been checked against measurements, and aren't rates of growth or etching.", "tables": [{"of": "From the gas over saddle 1. It's for a free site and an ideal gas at 1 Torr, and holds while adsorbed molecules mostly desorb again. None is given where they would mostly fill the site.", "rates": [{"celsius": 250, "log10_per_second": {"r²SCAN+rVV10": -11.7, "CCSD(T) on a cluster": -14.3, "HSE06-D3(BJ)": -13.1, "rev-vdW-DF2": -10.9, "RPBE": -14.9, "ωB97M-V on a cluster": -13.1}, "spread_in_decades": 3.4}, {"celsius": 600, "log10_per_second": {"r²SCAN+rVV10": -5.9, "CCSD(T) on a cluster": -7.4, "HSE06-D3(BJ)": -6.7, "rev-vdW-DF2": -5.4, "RPBE": -7.8, "ωB97M-V on a cluster": -6.7}, "spread_in_decades": 2.0}]}, {"of": "From the adsorbed complex over saddle 1. The molecule can desorb instead, so this doesn't rank gases by how readily they react.", "rates": [{"celsius": 25, "log10_per_second": {"r²SCAN+rVV10": -23.9, "CCSD(T) on a cluster": -27.1, "HSE06-D3(BJ)": -25.2, "rev-vdW-DF2": -21.6, "RPBE": -22.2, "ωB97M-V on a cluster": -25.1}, "spread_in_decades": 5.5}, {"celsius": 250, "log10_per_second": {"r²SCAN+rVV10": -7.9, "CCSD(T) on a cluster": -9.7, "HSE06-D3(BJ)": -8.7, "rev-vdW-DF2": -6.6, "RPBE": -7.0, "ωB97M-V on a cluster": -8.6}, "spread_in_decades": 3.1}, {"celsius": 600, "log10_per_second": {"r²SCAN+rVV10": 0.5, "CCSD(T) on a cluster": -0.6, "HSE06-D3(BJ)": 0.1, "rev-vdW-DF2": 1.3, "RPBE": 1.1, "ωB97M-V on a cluster": 0.1}, "spread_in_decades": 1.9}]}, {"of": "Backwards from the path's end over saddle 1.", "rates": [{"celsius": 25, "log10_per_second": {"r²SCAN+rVV10": -15.3, "CCSD(T) on a cluster": -18.4, "HSE06-D3(BJ)": -17.1, "rev-vdW-DF2": -13.0, "RPBE": -20.1, "ωB97M-V on a cluster": -16.9}, "spread_in_decades": 5.4}, {"celsius": 250, "log10_per_second": {"r²SCAN+rVV10": -3.2, "CCSD(T) on a cluster": -4.9, "HSE06-D3(BJ)": -4.2, "rev-vdW-DF2": -1.9, "RPBE": -5.9, "ωB97M-V on a cluster": -4.0}, "spread_in_decades": 3.0}, {"celsius": 600, "log10_per_second": {"r²SCAN+rVV10": 3.3, "CCSD(T) on a cluster": 2.2, "HSE06-D3(BJ)": 2.7, "rev-vdW-DF2": 4.1, "RPBE": 1.7, "ωB97M-V on a cluster": 2.8}, "spread_in_decades": 1.9}]}]}, "notes": ["Where two minima follow each other on the path, the saddle between them wasn't located. They can differ in conformation or in bonding."], "states": {"about": "All of these are r²SCAN+rVV10's, unless a key names another method. An atom's number is its place in the cell, and a bonded neighbour is any atom within about 1.3 times the sum of the covalent radii, which at a saddle can be a mere contact. Energies count from the surface before the step, with any arriving gas far away. An imaginary wavenumber is from DFT's curvature along a direction that the optimiser's model gave, so its size is roughly a lower limit. Stiff vibrations are the harmonic ones above 1300 cm⁻¹, of the atoms around the reacting bonds alone. A slab's gap and edges are those of the whole thin slab at its k-points, surface states and underside included, so they aren't the material's own. Where a molecule has no bound empty level, its LUMO is a state of its box. The dipole is the whole cell's, and is positive where its positive end is on top. Bader's charges are from VASP's smooth valence density, in basins that critic2 found, and in tests lay up to 0.23 e from those of our DFT code (about 6% of Si's, and 10% of H's). ", "in_order": [{"state": "the surface before the step", "is": "a minimum", "lengths_Å": {"O70–H95": 3.5, "O94–H95": 0.97, "Si79–O70": 1.64}, "stiff_vibrations_per_cm": [3579, 3732, 3773], "bonded_neighbours_Å": {"O70": "Si72 1.64, Si79 1.64", "Si79": "O102 1.62, O100 1.63, O80 1.63, O70 1.64", "O94": "H95 0.97, Si72 1.62", "H95": "O94 0.97"}, "bader_charges_e": {"O70": -1.64, "Si79": 3.23, "O94": -1.51, "H95": 0.7}, "gap_eV": {"r²SCAN+rVV10": 5.99, "HSE06-D3(BJ)": 7.13}, "band_edges_from_the_vacuum_eV": {"r²SCAN+rVV10": {"highest_filled": -7.89, "lowest_empty": -1.9}, "HSE06-D3(BJ)": {"highest_filled": -8.86, "lowest_empty": -1.73}}, "dipole_e_Å": -0.52, "angles_deg": {"Si79–O70–Si72": 135}}, {"state": "the arriving gas", "is": "a molecule of H₂O", "lengths_Å": {"O105–H106": 0.96}, "stiff_vibrations_per_cm": [1629, 3778, 3882], "bonded_neighbours_Å": {"O105": "H106 0.96, H107 0.96", "H106": "O105 0.96"}, "bader_charges_e": {"O105": -1.25, "H106": 0.62}, "homo_lumo_gap_eV": {"r²SCAN+rVV10": 7.19, "HSE06-D3(BJ)": 7.95}}, {"state": "the adsorbed complex", "is": "a minimum off the path, the lowest that was found with the gas whole, which may lie at another site", "energy_eV": -0.8, "lengths_Å": {"O105–H106": 0.97, "O105–H99": 1.63, "H106–O96": 1.89}, "stiff_vibrations_per_cm": [1669, 3522, 3573, 3690, 3725, 3802], "bonded_neighbours_Å": {"O96": "H97 0.97, Si72 1.63", "H99": "O98 1.01", "O105": "H107 0.97, H106 0.97", "H106": "O105 0.97"}, "bader_charges_e": {"O96": -1.48, "H99": 0.69, "O105": -1.32, "H106": 0.67, "sum over the atoms from the gas": 0.02}, "gap_eV": {"r²SCAN+rVV10": 6.02, "HSE06-D3(BJ)": 7.17}, "dipole_e_Å": -0.81}, {"state": "the path's start", "is": "a minimum", "energy_eV": -0.61, "lengths_Å": {"Si79–O105": 3.38, "O94–H106": 1.94, "O70–H95": 3.49, "O105–H106": 0.97, "O94–H95": 0.97, "Si79–O70": 1.64}}, {"state": "saddle 1", "is": "a saddle", "energy_eV": 1.49, "lengths_Å": {"Si79–O105": 1.72, "O94–H106": 1.35, "O70–H95": 3.39, "O105–H106": 1.1, "O94–H95": 0.96, "Si79–O70": 2.78}, "angles_deg": {"H106–O105–Si79": 117, "O70–Si79–O105": 69, "O105–H106–O94": 172, "H95–O94–H106": 126, "O94–H95–O70": 26, "Si79–O70–H95": 85}, "stiff_vibrations_per_cm": [1306, 1578, 1712, 3279, 3810, 3823, 3846], "bonded_neighbours_Å": {"O70": "Si72 1.57", "Si79": "O80 1.60, O102 1.62, O100 1.64, O105 1.72", "O94": "H95 0.96, Si72 1.70", "H95": "O94 0.96", "O105": "H107 0.99, H106 1.10, Si79 1.72", "H106": "O105 1.10"}, "bader_charges_e": {"O70": -1.54, "Si79": 3.23, "O94": -1.45, "H95": 0.69, "O105": -1.48, "H106": 0.7, "sum over the atoms from the gas": -0.05}, "gap_eV": {"r²SCAN+rVV10": 5.06, "HSE06-D3(BJ)": 5.95}, "dipole_e_Å": 0.35}, {"state": "intermediate 1", "is": "a minimum", "energy_eV": 1.4, "lengths_Å": {"Si79–O105": 1.66, "O94–H106": 1.04, "O70–H95": 3.29, "O105–H106": 1.5, "O94–H95": 0.97, "Si79–O70": 3.15}}, {"state": "intermediate 2", "is": "a minimum", "energy_eV": 0.78, "lengths_Å": {"Si79–O105": 1.61, "O94–H106": 1.03, "O70–H95": 2.66, "O105–H106": 4.64, "O94–H95": 0.97, "Si79–O70": 3.7}}, {"state": "saddle 2", "is": "a saddle", "energy_eV": 1.42, "lengths_Å": {"Si79–O105": 1.62, "O94–H106": 0.99, "O70–H95": 1.41, "O105–H106": 4.48, "O94–H95": 1.17, "Si79–O70": 3.84}, "angles_deg": {"H106–O105–Si79": 168, "O70–Si79–O105": 34, "O105–H106–O94": 65, "H95–O94–H106": 127, "O94–H95–O70": 125, "Si79–O70–H95": 132}, "imaginary_wavenumber_per_cm": 1327, "stiff_vibrations_per_cm": [2074, 3197, 3285, 3741, 3882], "bonded_neighbours_Å": {"O70": "Si72 1.61", "Si79": "O102 1.62, O105 1.62, O80 1.63, O100 1.64", "O94": "H106 0.99, H95 1.17, Si72 1.73", "H95": "O94 1.17, Si72 1.80", "O105": "H107 0.99, Si79 1.62", "H106": "O94 0.99"}, "bader_charges_e": {"O70": -1.48, "Si79": 3.23, "O94": -1.45, "H95": 0.63, "O105": -1.51, "H106": 0.72, "sum over the atoms from the gas": -0.11}, "gap_eV": {"r²SCAN+rVV10": 6.15, "HSE06-D3(BJ)": 7.26}, "dipole_e_Å": -0.25, "other_bonds_since_the_reactants": "Si72–H95 formed"}, {"state": "the path's end", "is": "a minimum", "energy_eV": -0.26, "lengths_Å": {"Si79–O105": 1.62, "O94–H106": 0.97, "O70–H95": 0.97, "O105–H106": 4.62, "O94–H95": 2.84, "Si79–O70": 3.7}, "stiff_vibrations_per_cm": [3463, 3616, 3660, 3712, 3881], "bonded_neighbours_Å": {"O70": "H95 0.97, Si72 1.65", "Si79": "O102 1.61, O105 1.62, O80 1.63, O100 1.65", "O94": "H106 0.97, Si72 1.61", "H95": "O70 0.97", "O105": "H107 0.98, Si79 1.62", "H106": "O94 0.97"}, "bader_charges_e": {"O70": -1.49, "Si79": 3.23, "O94": -1.52, "H95": 0.68, "O105": -1.49, "H106": 0.71, "sum over the atoms from the gas": -0.1}, "gap_eV": {"r²SCAN+rVV10": 6.06, "HSE06-D3(BJ)": 7.21}, "dipole_e_Å": -0.46}]}, "structures": {"about": "Positions in Å of the reacting groups and the atoms that hold them, with the vacuum along +z. The minima and saddles are r²SCAN+rVV10's. The slab is periodic in its plane, so two bonded atoms may be printed a cell apart.", "the path's start": "O70 9.76 7.19 14.86; Si72 8.86 5.86 14.58; Si79 10.47 7.90 16.16; O80 12.01 8.32 15.83; O94 7.70 5.76 15.70; H95 7.38 4.86 15.88; O100 9.71 9.26 16.57; O102 10.45 6.75 17.32; O105 7.20 8.35 16.90; H106 7.23 7.42 16.58; H107 6.83 8.86 16.17", "saddle 1": "O70 10.12 6.98 14.44; Si72 8.94 5.94 14.44; Si79 10.58 8.66 16.60; O80 11.96 8.56 15.81; O94 7.89 6.55 15.63; H95 7.42 5.95 16.21; O100 10.68 10.17 17.25; O102 10.43 7.45 17.67; O105 8.93 8.71 16.11; H106 8.42 7.75 15.96; H107 8.43 9.45 15.67", "saddle 2": "O70 7.75 7.45 15.37; Si72 8.14 6.07 14.65; Si79 10.99 8.71 16.99; O80 12.30 8.35 16.08; O94 6.69 5.42 15.33; H95 6.80 6.49 15.78; O100 10.31 10.13 16.52; O102 11.52 8.90 18.51; O105 9.91 7.51 16.90; H106 6.72 4.56 15.81; H107 9.05 7.66 16.45", "the path's end": "O70 8.30 7.79 15.02; Si72 8.14 6.17 14.71; Si79 11.19 8.78 17.10; O80 12.39 8.27 16.11; O94 6.81 5.66 15.46; H95 7.53 8.37 15.02; O100 10.65 10.23 16.55; O102 11.77 8.96 18.60; O105 10.00 7.69 17.15; H106 6.77 4.72 15.69; H107 9.27 7.86 16.52"}, "run_times": ["search for the lowest product with the learned potential PET-MAD and D3(BJ), 3 runs (104 to 107 atoms): 557 to 922 s each on 16 vCPUs (AMD EPYC).", "relaxations with the learned potential PET-MAD and D3(BJ) (104 atoms): 634 s on 8 vCPUs (AMD EPYC).", "search for the step's paths with the learned potential PET-MAD and D3(BJ) (107 atoms): 5,154 s on 16 vCPUs (AMD EPYC).", "starts for a second search with the learned potential PET-MAD and D3(BJ) (107 atoms): 306 s on 8 vCPUs (Intel Xeon).", "searches for saddles and their ends with a learned potential, and not DFT (107 atoms): 132 s on one shared H100.", "single points on a second search's paths with the learned potential PET-MAD and D3(BJ) (107 atoms): 144 s on 4 vCPUs (AMD EPYC).", "first guesses at the step's saddles with the learned potential PET-MAD and D3(BJ) (107 atoms): 401 s on 16 vCPUs (Intel Xeon).", "relaxations with a learned potential, and not DFT (107 atoms): 69 s on one shared H100.", "checks of the proposed structures with the learned potential PET-MAD and D3(BJ) (107 atoms): 29 s on 8 vCPUs (AMD EPYC).", "single points of a molecule or a capped cluster in HSE06-D3(BJ), ωB97M-V, r²SCAN+rVV10, in a triple-zeta basis, in PySCF, 6 runs (3 to 18 atoms): 12 to 184 s each on 8 vCPUs (AMD EPYC).", "CCSD(T) of a molecule or a capped cluster in a triple-zeta basis, with MP2 in a quadruple-zeta one, in PySCF, 5 runs (15 to 18 atoms): 432 to 1,545 s each on 16 vCPUs (AMD EPYC, Intel Xeon).", "CCSD(T) of a molecule or a capped cluster in a triple-zeta basis, with MP2 in a quadruple-zeta one, in PySCF (3 atoms): 6 s on 8 vCPUs (AMD EPYC)."]}